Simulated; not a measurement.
{"material": "amorphous SiO₂/largely crystalline HfO₂ with an oxide layer of 50% Al and 50% In", "family": "dipole layers between amorphous silica and largely crystalline hafnia", "design": {"dopant": "Al", "codopant": "In", "share": 50}, "added_cations_1e14_per_cm2": {"Al": 3.63, "In": 3.63}, "method": "Learned potentials made this structure. NEP89 quenched the two films, and PET-MAD relaxed them, and then, with every mass set to 25 u, melted the middle of the stack at 5000 K, held it at 3200 K for 4.5 ps, cooled it to 1400 K in 9 ps and then to 100 K, and relaxed it. r²SCAN at 500 eV (PAW, Γ point, dipole correction) then relaxed it for up to 12 steps, towards 0.12 eV/Å. Atoms tagged 0 stayed where the potentials put them, and those tagged 2 moved as one body. The undoped stacks' and crystalline oxides' values were calculated beforehand in the DFT code, with the same PAW files. A threshold shift is the vacuum step of a blank, which is the same stack with a layer of HfO₂, less this stack's.", "check_against_measurements": "This method missed its check: for six elements, differences between mean shifts were 0.32 V off, where 0.25 was allowed and predicting no change gives 0.44. That supports a large change's direction, and not its size. The other quantities are unchecked. Measured with Al alone, in other stacks: +40 mV for each 10¹⁴/cm² (Suarez-Segovia et al., IEEE Electron Device Letters), and +0.12 V for 0.56 nm of its oxide (Zheng et al., IEEE Transactions on Electron Devices, 2022). No measured shift was compared for In.", "limits": "There is no silicon channel, gate metal or fixed charge, and the layer was put at the interface by hand. The potentials have no explicit long-range electrostatics. PET-MAD's energies favour large dipoles more than r²SCAN's do, so it probably exaggerates differences between layers. The slab's free faces can set its gap. The melt's height is fixed by an assumed volume for each oxide, which the added thickness mostly repeats.", "note": "This is one small glass. Its step scatters from glass to glass by 0.6 to 1.2 V, depending on the layer, so only the mean of many is a prediction. A state's shares are as the DFT code divides it among the atoms, and another division would give other shares.", "zero_of_the_shifts": "The blank only adds HfO₂ to HfO₂, which should shift nothing, yet its vacuum step lies 0.26 ± 0.05 V from that of the stack with no layer, for an unknown cause. So the zero of these shifts is unsure by about that much, and those from the blank were mostly more negative than the measured ones.", "threshold_shift_of_all_cells_V": {"mean": 0.037, "standard_error": 0.075, "cells": 128, "mean_from_the_stack_with_no_layer": 0.302}, "r2SCAN": {"vacuum_step_hafnia_less_silica_eV": -1.915, "slab_gap_eV": 3.427, "highest_filled_state_shares": {"O": 0.94, "Si": 0.01, "Hf": 0.03, "In": 0.0, "Al": 0.02}, "lowest_empty_state_shares": {"O": 0.55, "Si": 0.02, "Hf": 0.11, "In": 0.29, "Al": 0.02}, "threshold_shift_V": 0.899, "largest_force_left_eV_per_angstrom": 0.12, "dopants": {"Al": {"effective_coordination_number": 3.99, "oxygen_bond_angstrom": 1.777, "share_of_its_oxygens_on_Si": 0.14, "share_of_its_oxygens_on_Hf": 0.79}, "In": {"effective_coordination_number": 4.68, "oxygen_bond_angstrom": 2.133, "share_of_its_oxygens_on_Si": 0.39, "share_of_its_oxygens_on_Hf": 0.72}}, "Si_O_Si_bridges": 42, "oxygens_on_one_Si": 12, "O_O_bonds": 0}, "structure_from_the_learned_potentials": {"cell_angstrom": [10.5, 10.5, 29.0], "elements": "O Si O O O Si Si Si Si O O Si O O O O Si O O O O O O Si O Si O O O O O Si O O O O Si O O Si O O Si O Si Si O O O Si Si Si Si O Si Si O Si O O O Si Si O O O O O O O O O O Hf O O O Hf Hf Hf O O O Hf O O O O Hf Hf Hf Hf O Hf Hf O O O O O Hf Hf O O O Hf Hf Hf O O O O O O O Hf O O O O O O O Hf O O Hf Hf Hf O O Hf O O O O Hf O O O O O O Hf In O O O Al O Al In O O In O Al O O In O Al O O", "tags": "10011101111111000001100011010111011110101011100001010001110100000111000122221112212121111111212211222121222122221112111221121212211122112211221211111111111111111111", "positions_angstrom": [[3.511, 9.979, 13.046], [4.524, 10.298, 5.996], [1.972, 4.996, 6.542], [3.549, 10.347, 10.232], [2.121, 5.796, 10.814], [4.317, 3.178, 12.409], [3.104, 3.962, 7.112], [1.708, 7.093, 11.732], [5.855, 7.338, 9.956], [3.129, 7.566, 12.398], [7.528, 2.044, 11.524], [7.016, 8.416, 12.609], [4.44, 1.623, 11.976], [7.335, 4.618, 10.895], [4.598, 0.019, 7.634], [3.506, 0.895, 5.332], [0.924, 6.164, 7.007], [7.426, 4.479, 6.389], [9.435, 8.549, 8.706], [1.335, 0.93, 14.796], [6.602, 7.494, 11.359], [1.912, 10.171, 6.937], [0.801, 6.593, 8.576], [9.848, 1.529, 6.34], [0.622, 6.717, 12.91], [7.227, 3.523, 12.078], [3.828, 8.836, 5.772], [7.287, 9.955, 12.114], [4.62, 3.964, 6.445], [9.599, 5.608, 15.435], [4.572, 6.351, 10.075], [10.355, 7.464, 9.599], [3.237, 8.404, 8.29], [5.801, 3.651, 12.801], [8.302, 7.802, 13.317], [0.957, 8.118, 10.673], [3.349, 0.472, 11.719], [7.57, 10.186, 7.589], [8.307, 4.119, 13.156], [2.565, 8.672, 6.816], [9.568, 0.757, 12.484], [9.697, 3.078, 6.746], [2.971, 3.997, 15.164], [5.596, 8.398, 13.465], [3.992, 8.454, 13.439], [2.15, 1.126, 6.215], [9.974, 0.565, 7.653], [9.91, 5.659, 6.623], [6.497, 2.114, 6.976], [3.457, 5.177, 10.09], [7.138, 0.727, 6.405], [8.28, 0.587, 11.509], [8.919, 4.444, 7.095], [8.658, 4.427, 8.713], [4.135, 9.626, 8.918], [7.293, 5.02, 9.339], [5.458, 8.808, 9.427], [0.1, 4.417, 15.915], [6.092, 4.233, 8.591], [1.878, 1.081, 11.784], [2.488, 2.455, 7.111], [8.942, 10.105, 8.471], [6.124, 3.7, 7.048], [1.508, 7.546, 6.333], [8.492, 1.073, 5.56], [6.954, 6.573, 9.03], [8.686, 0.233, 9.966], [9.411, 6.479, 10.448], [3.309, 4.565, 8.577], [6.03, 0.002, 5.46], [0.724, 1.404, 5.483], [3.863, 3.978, 11.094], [3.548, 2.81, 21.85], [5.298, 3.926, 22.131], [0.051, 5.337, 21.649], [5.291, 5.297, 23.6], [5.134, 6.517, 19.481], [7.15, 0.633, 19.608], [7.054, 5.398, 19.417], [7.051, 1.344, 23.24], [7.048, 0.087, 21.658], [8.52, 0.254, 15.872], [1.797, 0.047, 23.612], [0.6, 1.844, 13.009], [7.045, 8.061, 21.841], [5.682, 4.017, 20.015], [8.853, 1.607, 19.669], [0.478, 8.956, 15.655], [8.714, 8.569, 18.125], [3.454, 0.011, 19.525], [0.134, 5.468, 19.49], [1.892, 2.944, 18.107], [3.536, 5.337, 21.649], [7.819, 4.198, 15.176], [8.802, 3.925, 22.134], [8.795, 5.3, 23.601], [4.997, 1.332, 19.687], [3.774, 3.812, 18.436], [8.803, 0.048, 23.61], [5.298, 0.048, 23.614], [5.296, 9.178, 22.141], [3.391, 5.61, 19.467], [3.545, 0.086, 21.657], [2.031, 1.495, 19.548], [0.05, 2.81, 21.852], [3.542, 6.588, 23.234], [1.798, 3.928, 22.137], [0.036, 0.563, 19.57], [0.05, 0.088, 21.653], [0.044, 8.062, 21.844], [5.302, 2.49, 23.66], [1.79, 7.741, 23.664], [8.79, 9.585, 20.012], [1.761, 6.678, 19.888], [6.594, 2.084, 18.021], [3.549, 1.341, 23.24], [2.83, 2.818, 16.297], [10.41, 9.756, 18.002], [4.973, 0.31, 15.771], [1.801, 2.49, 23.668], [5.296, 7.738, 23.662], [7.38, 7.392, 19.068], [3.34, 3.323, 13.704], [7.043, 6.591, 23.23], [6.734, 5.779, 14.929], [7.041, 5.336, 21.645], [10.406, 0.364, 16.175], [8.796, 9.178, 22.137], [0.05, 1.339, 23.241], [0.316, 3.547, 12.235], [10.134, 7.12, 18.451], [6.684, 0.956, 16.32], [7.052, 2.811, 21.847], [8.792, 7.74, 23.661], [0.388, 1.644, 17.689], [6.984, 9.869, 18.045], [1.794, 9.178, 22.138], [3.544, 8.061, 21.85], [1.675, 4.131, 19.879], [1.72, 9.459, 20.033], [1.795, 5.298, 23.611], [8.799, 2.491, 23.667], [8.214, 7.818, 16.35], [0.044, 6.592, 23.234], [9.815, 5.281, 12.036], [3.863, 5.287, 15.505], [3.489, 8.204, 14.995], [0.548, 4.494, 17.54], [5.201, 2.843, 18.827], [5.101, 9.226, 19.888], [5.731, 8.043, 18.728], [1.528, 8.195, 18.272], [5.455, 7.48, 16.989], [1.418, 4.497, 14.994], [3.044, 10.362, 15.568], [2.885, 9.843, 17.642], [3.93, 6.884, 16.202], [8.843, 4.608, 19.934], [6.762, 2.595, 15.284], [9.73, 7.62, 14.732], [2.936, 6.75, 17.655], [6.918, 6.626, 16.4], [9.689, 3.113, 15.602], [7.258, 5.156, 17.43]]}, "structure_after_r2SCAN": {"cell_angstrom": [10.5, 10.5, 29.0], "elements": "O Si O O O Si Si Si Si O O Si O O O O Si O O O O O O Si O Si O O O O O Si O O O O Si O O Si O O Si O Si Si O O O Si Si Si Si O Si Si O Si O O O Si Si O O O O O O O O O O Hf O O O Hf Hf Hf O O O Hf O O O O Hf Hf Hf Hf O Hf Hf O O O O O Hf Hf O O O Hf Hf Hf O O O O O O O Hf O O O O O O O Hf O O Hf Hf Hf O O Hf O O O O Hf O O O O O O Hf In O O O Al O Al In O O In O Al O O In O Al O O", "tags": "10011101111111000001100011010111011110101011100001010001110100000111000122221112212121111111212211222121222122221112111221121212211122112211221211111111111111111111", "positions_angstrom": [[3.431, 10.065, 12.959], [4.524, 10.298, 5.996], [1.972, 4.996, 6.542], [3.53, 10.372, 10.194], [2.128, 5.848, 10.774], [4.325, 3.226, 12.332], [3.104, 3.962, 7.112], [1.732, 7.169, 11.648], [5.873, 7.359, 9.903], [3.171, 7.657, 12.244], [7.487, 2.144, 11.388], [7.002, 8.527, 12.502], [4.43, 1.669, 11.915], [7.286, 4.738, 10.854], [4.598, 0.019, 7.634], [3.506, 0.895, 5.332], [0.924, 6.164, 7.007], [7.426, 4.479, 6.389], [9.435, 8.549, 8.706], [1.246, 1.088, 14.598], [6.632, 7.539, 11.297], [1.912, 10.171, 6.937], [0.801, 6.593, 8.576], [9.848, 1.529, 6.34], [0.656, 6.843, 12.852], [7.207, 3.607, 11.991], [3.828, 8.836, 5.772], [7.185, 10.079, 12.016], [4.62, 3.964, 6.445], [9.584, 5.786, 15.195], [4.589, 6.38, 10.029], [10.364, 7.491, 9.572], [3.237, 8.404, 8.29], [5.794, 3.713, 12.734], [8.344, 8.008, 13.174], [0.971, 8.184, 10.603], [3.308, 0.561, 11.631], [7.57, 10.186, 7.589], [8.316, 4.173, 13.05], [2.565, 8.672, 6.816], [9.494, 0.864, 12.404], [9.697, 3.078, 6.746], [2.95, 4.111, 15.018], [5.583, 8.509, 13.361], [3.983, 8.55, 13.306], [2.15, 1.126, 6.215], [9.974, 0.565, 7.653], [9.91, 5.659, 6.623], [6.497, 2.114, 6.976], [3.46, 5.224, 10.054], [7.138, 0.727, 6.405], [8.212, 0.681, 11.427], [8.919, 4.444, 7.095], [8.658, 4.427, 8.713], [4.135, 9.626, 8.918], [7.289, 5.063, 9.289], [5.464, 8.838, 9.421], [0.08, 4.6, 15.675], [6.092, 4.233, 8.591], [1.848, 1.186, 11.64], [2.488, 2.455, 7.111], [8.942, 10.105, 8.471], [6.124, 3.7, 7.048], [1.508, 7.546, 6.333], [8.492, 1.073, 5.56], [6.954, 6.61, 8.944], [8.68, 0.264, 9.936], [9.405, 6.534, 10.426], [3.309, 4.565, 8.577], [6.03, 0.002, 5.46], [0.724, 1.404, 5.483], [3.862, 4.014, 11.03], [3.398, 3.032, 21.568], [5.148, 4.149, 21.85], [-0.099, 5.559, 21.368], [5.141, 5.52, 23.319], [5.014, 6.721, 19.221], [6.979, 0.824, 19.334], [6.928, 5.589, 19.13], [6.901, 1.566, 22.959], [6.898, 0.309, 21.377], [8.452, 0.396, 15.662], [1.647, 0.27, 23.331], [0.548, 1.951, 12.83], [6.895, 8.283, 21.56], [5.568, 4.209, 19.724], [8.674, 1.811, 19.41], [0.529, 9.115, 15.558], [8.582, 8.77, 17.861], [3.307, 0.203, 19.257], [-0.0, 5.688, 19.218], [1.766, 3.129, 17.909], [3.386, 5.56, 21.368], [7.773, 4.353, 15.062], [8.651, 4.148, 21.852], [8.644, 5.522, 23.32], [4.828, 1.543, 19.42], [3.636, 4.03, 18.197], [8.653, 0.27, 23.329], [5.148, 0.27, 23.332], [5.145, 9.4, 21.86], [3.26, 5.829, 19.2], [3.395, 0.308, 21.376], [1.888, 1.688, 19.33], [-0.1, 3.033, 21.57], [3.391, 6.811, 22.953], [1.648, 4.15, 21.856], [-0.132, 0.784, 19.322], [-0.1, 0.31, 21.372], [-0.106, 8.284, 21.563], [5.152, 2.713, 23.379], [1.64, 7.963, 23.383], [8.63, 9.796, 19.74], [1.619, 6.891, 19.592], [6.438, 2.246, 17.75], [3.399, 1.563, 22.959], [2.733, 2.924, 16.13], [10.258, 9.976, 17.771], [4.892, 0.447, 15.475], [1.651, 2.712, 23.386], [5.146, 7.96, 23.381], [7.27, 7.576, 18.806], [3.324, 3.39, 13.599], [6.893, 6.813, 22.948], [6.728, 5.928, 14.638], [6.891, 5.559, 21.364], [10.321, 0.569, 15.976], [8.646, 9.401, 21.856], [-0.1, 1.562, 22.96], [0.347, 3.688, 12.135], [10.0, 7.324, 18.17], [6.584, 1.084, 16.069], [6.902, 3.034, 21.566], [8.641, 7.963, 23.38], [0.228, 1.867, 17.479], [6.828, 10.037, 17.769], [1.644, 9.401, 21.856], [3.394, 8.284, 21.569], [1.535, 4.344, 19.639], [1.582, 9.642, 19.748], [1.645, 5.521, 23.33], [8.649, 2.713, 23.386], [8.149, 8.0, 16.086], [-0.106, 6.815, 22.953], [9.803, 5.39, 12.022], [3.888, 5.364, 15.372], [3.428, 8.292, 14.827], [0.468, 4.696, 17.306], [5.058, 3.039, 18.547], [4.983, 9.432, 19.609], [5.627, 8.236, 18.462], [1.39, 8.407, 17.916], [5.4, 7.624, 16.733], [1.436, 4.701, 14.82], [2.952, 10.512, 15.307], [2.762, 10.069, 17.376], [3.879, 6.992, 15.994], [8.706, 4.82, 19.671], [6.734, 2.74, 15.087], [9.784, 7.804, 14.559], [2.839, 6.947, 17.403], [6.86, 6.814, 16.089], [9.691, 3.282, 15.374], [7.202, 5.331, 17.137]]}, "run_times": ["melt and quench of 2 cells with the learned potential PET-MAD, 64 runs (164 atoms): 1,983 to 5,738 s each on 4 vCPUs (AMD EPYC, Intel Xeon).", "r²SCAN relaxation, 128 runs (164 atoms): 97 to 1,461 s each on 16 vCPUs (AMD EPYC, Intel Xeon).", "HSE06 single point, 4 runs (164 atoms): 412 to 609 s each on 16 vCPUs (AMD EPYC)."]}